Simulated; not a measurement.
{"formula": "Cu3TaTe4", "space_group": "P-43m", "property": "spin–orbit splittings at the band edges", "method": {"name": "r²SCAN with spin–orbit coupling", "program": "dft", "known_error": "In our tests on 11 semiconductors with no atom heavier than tellurium, r²SCAN's split-off energies were typically 5% under the measured ones (in Carrier and Wei, arXiv:cond-mat/0403409), while its gaps are usually too narrow, and its spin splittings have had only one test against measurement (Sakano et al., arXiv:1205.3005)."}, "notes": ["The bands, and so the gap, were made self-consistent with spin–orbit coupling, with no atom moved.", "Coordinates of k are in the reciprocal axes of the conventional cell.", "The remaining notes are on the crystal's structure and ground state.", "r²SCAN+rVV10 puts Cu's and Ag's filled d levels too high, so such a compound's gap is typically 0.6 to 1.1 eV too narrow, and can close."], "structure": {"cell": {"a": 5.902}, "sites": [["Cu", "3c", 0, 0.5, 0.5], ["Ta", "1b", 0.5, 0.5, 0.5], ["Te", "4e", 0.2408, 0.2408, 0.2408]], "relaxed_in": "r²SCAN+rVV10", "starting_structure": "a calculated one from the Materials Project"}, "values": {"r²SCAN_gap_without_the_coupling_eV": 1.27, "r²SCAN_gap_with_the_coupling_eV": 1.17, "valence_top_at": "near k = (0.5, 0.49, 0.49)", "conduction_bottom_at": "near k = (0.5, 0.05, 0)", "valence_split_off_energy_eV": 0.26, "valence_spin_splitting_meV": 1, "conduction_spin_splitting_meV": 50, "conduction_spin_splitting_coefficient_α_eV_Å": 0.5}, "ground_state": {"method": "r²SCAN+rVV10", "program": "dft", "energy_above_hull_meV_per_atom": 0, "magnetic_order": "none"}, "notes_on_the_results": {"notes": ["Without the coupling, the valence edge at R is a threefold level. With it, the edge there is fourfold, counting spins, and a twofold level lies 264 meV lower, which is the split-off energy.", "Without the coupling, the conduction edge isn't a threefold level that lies clear of the other bands, so it gets no split-off energy.", "Spins at the valence edge: the band's two branches lie 1.1 meV apart. The edge lies 0.008 Å⁻¹ from R, where time reversal makes them meet, and under 1 meV higher than the band there. At R the level is fourfold, or nearly, so no one Rashba coefficient describes it. In the directions that were tried, a step of 0.004 Å⁻¹ parts the two levels nearest the gap as an α of up to 0.06 eV Å would, which doesn't count.", "Spins at the conduction edge: the band's two branches lie 50 meV apart. The edge lies 0.050 Å⁻¹ from X, where time reversal makes them meet, and 12 meV lower than the band there. Near X they part by 2αk, with a linear coefficient α of 0.50 eV Å across [1 0 0] and next to nothing along it. The spins turn the opposite way to k as k goes round the point, in Dresselhaus's pattern. Their component along any one axis makes up at most 50% of their squared length, with each direction of k weighted by its splitting squared. The points that are equivalent to it, or nearly, have other axes, and over them all the share is 33%."]}, "run_times": {"this_property": ["r²SCAN single point, 2 runs (8 atoms): 4 s (54 k-points) and 7 s (256 k-points) on 4 vCPUs (AMD EPYC).", "r²SCAN single point with band energies, 2 runs (8 atoms, 54 k-points): 8 s (bands at 19 k-points) and 13 s (bands at 29 k-points) on 4 vCPUs (AMD EPYC).", "r²SCAN+SOC single point with band energies (8 atoms, 54 k-points, with a search for the band edges): 93 s on 16 vCPUs (AMD EPYC).", "Together these used 27 vCPU-minutes."]}}